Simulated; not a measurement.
{"formula": "CaSi", "space_group": "Pnma", "property": "plasma frequency and Fermi velocity", "method": {"name": "r²SCAN", "program": "The DFT code and BoltzTraP2 26.3.1", "known_error": "In our tests on 28 metals, its plasma frequencies missed the measured ones by 13% in the median and were mostly too high, most of all in the magnets Fe and FeSn, at 1.7 and 2.6 times the measured."}, "notes": ["BoltzTraP2 interpolated the bands from 486 irreducible k-points. The sums over the Fermi surface are at 300 K, without spin–orbit coupling. The plasma frequency is Drude's, unscreened. All electrons are taken to have one mean free path λ, which isn't calculated. Correlations that make electrons heavier are left out."], "values": {"plasma_frequency_eV": 2.2, "rms_fermi_velocity_1e5_m_per_s": 3.55, "resistivity_times_mean_free_path_1e-16_ohm_m2": 41.8, "lowest_plasma_frequency_eV": 1.63, "highest_plasma_frequency_eV": 2.65, "resistivity_times_mean_free_path_along_best_axis_1e-16_ohm_m2": 27.9, "resistivity_times_mean_free_path_along_worst_axis_1e-16_ohm_m2": 59.6}, "structure": {"cell": {"a": 8.4, "b": 3.899, "c": 5.786}, "sites": [["Ca", "4c", 0.1801, 0.25, 0.1115], ["Si", "4c", 0.0372, 0.25, 0.6127]], "relaxed_in": "r²SCAN", "starting_structure": "a calculated one from the Alexandria database"}, "ground_state": {"method": "r²SCAN", "program": "dft", "energy_above_hull_meV_per_atom": 10, "magnetic_order": "none"}, "notes_on_the_results": {"notes": ["The plasma frequency is 2.65 eV along b, 2.21 along a and 1.63 along c, with a root mean square of 2.20. On their own k-mesh, these sums have 0.35 states per eV and atom at the Fermi level.", "The resistivity times λ is 27.9 × 10⁻¹⁶ Ω m² along b, 52.0 along a and 59.6 along c, with a harmonic mean of 41.8.", "The remaining notes are on the crystal's structure and ground state.", "The crystal lies 10 meV per atom above another structure of this formula, a measured one (COD 1537395) in space group Cmcm."]}, "run_times": {"this_property": ["r²SCAN single point with band energies (8 atoms, 240 k-points, bands at 84 k-points): 13 s on 4 vCPUs (AMD EPYC).", "r²SCAN single point with band energies, 4 runs (8 atoms, 240 k-points): from 7 s (bands at 196 k-points) to 10 s (bands at 320 k-points) on 16 vCPUs (AMD EPYC), summing to 33 s.", "BoltzTraP2, band interpolation and Boltzmann transport, 3 runs (8 atoms, 6 bands): from 4 s (84 irreducible k-points) to 4 s (486 irreducible k-points) on 4 vCPUs (AMD EPYC), summing to 12 s.", "Together these used 10 vCPU-minutes."]}}